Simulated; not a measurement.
{"formula": "YScN2", "space_group": "R-3m", "property": "effective masses", "method": {"name": "r²SCAN without spin–orbit coupling or phonons, as the bare bands' conductivity masses, averaged over each edge's carriers at 300 K", "program": "The DFT code and BoltzTraP2 26.3.1"}, "notes": ["A carrier's mass is the harmonic mean over directions.", "The distance to the next band is the least at one k-point, among the states within 0.1 eV of the edge.", "Coordinates of k are in the reciprocal axes of the conventional cell."], "caution": "Some of these results are doubtful; see the notes after them.", "structure": {"cell": {"a": 3.326, "c": 16.288}, "sites": [["Y", "3a", 0, 0, 0], ["Sc", "3b", 0, 0, 0.5], ["N", "6c", 0, 0, 0.2452]], "relaxed_in": "r²SCAN", "starting_structure": "a calculated one from the Materials Project"}, "values": {"electron_mass_mₑ": 0.24, "electron_masses_by_direction_mₑ": {"in the ab plane": 0.24, "along c": 0.23}, "electron_density_of_states_mass_mₑ": 0.69, "effective_density_of_conduction_states_at_300_K_per_cm3": 1.4e+19, "conduction_bottom_at": "zone-boundary point k = (0, 0.5, 1)", "distance_to_the_next_conduction_band_eV": 4.41, "hole_mass_mₑ": 0.52, "hole_masses_by_direction_mₑ": {"in the ab plane": 0.53, "along c": 0.51}, "hole_density_of_states_mass_mₑ": 0.65, "effective_density_of_valence_states_at_300_K_per_cm3": 1.3e+19, "valence_top_at": "Γ", "distance_to_the_next_valence_band_eV": 0.02}, "ground_state": {"method": "r²SCAN", "program": "dft", "energy_above_hull_meV_per_atom": 59, "magnetic_order": "none"}, "notes_on_the_results": {"notes": ["The gap of these bands, 0.41 eV, is well under HSE06's with spin–orbit coupling, 0.94, so a light band's mass is probably too light.", "The remaining notes are on the crystal's structure and ground state.", "In r²SCAN, a gap as narrow as this crystal's is often half the real one, or less."], "on_the_method": {"known_error": "These bands' gap is far from HSE06's, which our tests don't cover, and a light band's mass can then be off by a factor of two or more."}}, "run_times": {"this_property": ["r²SCAN single point with band energies, 5 runs (4 atoms, 500 k-points): from 3 s to 7 s (both of those: bands at 320 k-points) on 4 vCPUs (AMD EPYC), summing to 24 s.", "BoltzTraP2, band interpolation and Boltzmann transport (4 atoms, 4 bands, 602 irreducible k-points): 15 s on 4 vCPUs (AMD EPYC).", "Together these used 2.6 vCPU-minutes."]}}